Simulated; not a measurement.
{"formula": "Ni3PtSe8", "space_group": "R-3m", "property": "Bader charges", "method": {"name": "r²SCAN+rVV10, with Bader's analysis of the density", "program": "our DFT code", "known_error": "In our tests on over 100 crystals, our DFT code's and VASP's mean charges of an element differed by 0.01 e in the median, and by about 0.3 e at most, in perchlorates, where our DFT code's match a calculation with all the electrons."}, "notes": ["Sites are numbered by element in the order of the structure's list, and are given only where an element's atoms differ by 0.05 e or more.", "A Bader charge is not an oxidation state: in a salt it's usually smaller, and in an alloy it also counts how the atoms share the space.", "Our own script averages the atoms' charges, and gives any maximum of the density on a bond between two like atoms of a non-metal or metalloid to those atoms.", "Electrons between the atoms, as in an electride, count as an atom's unless the density has a maximum there.", "The values leave out spin–orbit coupling."], "caution": "The crystal's structure or ground state is in some doubt; see the notes after the results.", "structure": {"cell": {"a": 7.106, "c": 16.557}, "sites": [["Ni", "9d", 0.5, 0, 0.5], ["Pt", "3b", 0, 0, 0.5], ["Se", "6c", 0, 0, 0.241], ["Se", "18h", 0.1606, 0.8394, 0.0895]], "relaxed_in": "r²SCAN+rVV10", "starting_structure": "a calculated one from the Alexandria database"}, "values": {"mean_charges_e": {"Ni": 0.51, "Pt": 0.17, "Se": -0.21}, "charges_of_unlike_sites_e": {"Se1": -0.26, "Se2": -0.2}, "mean_basin_volumes_Å3": {"Ni": 10.4, "Pt": 17.2, "Se": 24.1}}, "ground_state": {"method": "r²SCAN+rVV10", "program": "our DFT code", "energy_above_hull_meV_per_atom": 37, "magnetic_order": "none"}, "notes_on_the_results": {"notes": ["The remaining notes are on the crystal's structure and ground state.", "The crystal's relaxation moved far from the starting structure.", "The crystal's relaxation began in space group C2/m with 12 atoms in the primitive cell, and ended within 0.03 Å of the higher symmetry of space group R-3m."]}, "run_times": {"this_property": ["Our DFT code, r²SCAN+rVV10 single point with Bader charges (12 atoms, 392 k-points): 28 s on 16 vCPUs (AMD EPYC)."]}}